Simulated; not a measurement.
{"formula": "HgHfSe2", "space_group": "R3m", "property": "relaxed structure and formation energy", "method": {"name": "r²SCAN+rVV10", "program": "our DFT code"}, "notes": ["A learned potential took the relaxation's first steps, and DFT finished it. No distortion of lower symmetry was looked for, except any that an order of spins or orbitals brings, so the crystal may be unstable against one.", "The values with spin–orbit coupling rest on a further run, with no atom moved. All the others leave it out. In our tests on six compounds, our DFT code and VASP differed by 0.01 eV per atom on average in the coupling's effect on the formation energy.", "The hull is built from a list of measured and predicted phases of these elements, in the same method. Most of those were relaxed by a learned potential and then loosely by DFT, which in a few left the potential's cell as it was.", "In our tests the cohesive energies of 22 transition metals missed by 0.4 eV per atom on average, and a compound carries its elements' errors in proportion.", "A label such as Se1 counts that element's sites, in the structure's order.", "The formation energy is relative to solid Hg, hcp Hf and trigonal Se.", "Our list of phases has no other structure of this formula, so none was compared.", "Without spin–orbit coupling, a narrow gap in r²SCAN+rVV10 of a compound of Sb, Te, Hg or Tl can be too wide as well as too narrow."], "caution": "Some of these results are doubtful; see the notes after them.", "values": {"formation_energy_eV_per_atom": -1.107, "energy_above_hull_meV_per_atom": 52, "cohesive_energy_eV_per_atom": 4.32, "band_gap_eV": 0.62, "gap_is_direct": false, "least_direct_gap_eV": 0.82, "density_g_per_cm3": 8.22, "volume_Å3_per_atom": 27.11, "magnetic_order": "none", "formation_energy_with_spin_orbit_eV_per_atom": -1.086, "band_gap_with_spin_orbit_eV": 0.58, "least_direct_gap_with_spin_orbit_eV": 0.82, "dimensions_of_bonding": 3, "is_polar": true, "nearest_neighbours_Å": {"Hf–Se": 2.66, "Hg–Se": 3.6}, "neighbours": {"Hg": "6 Se (3 at 3.60 and 3 at 3.70 Å)", "Hf": "6 Se at 2.66 Å and 6 Hf at 3.72 Å [HfSe₆ octahedron]", "Se1": "3 Hf at 2.66 Å and 3 Hg at 3.60 Å", "Se2": "3 Hf at 2.66 Å and 3 Hg at 3.70 Å"}, "shortest_distances_of_other_pairs_Å": {"Hg–Hg": 3.72}, "lowest_mixture_of_other_formulas": [{"formula": "HfSe2", "space_group": "P-3m1", "share_of_atoms": 0.75, "formation_energy_eV_per_atom": -1.545, "structure_is_from": "the Materials Project"}, {"formula": "Hg", "share_of_atoms": 0.25}], "energy_above_that_mixture_meV_per_atom": 52}, "structure": {"cell": {"a": 3.718, "c": 27.173}, "sites": [["Hg", "3a", 0, 0, 0], ["Hf", "3a", 0, 0, 0.1689], ["Se", "3a", 0, 0, 0.5602], ["Se", "3a", 0, 0, 0.7775]], "relaxed_in": "r²SCAN+rVV10", "before_relaxation": {"source": "a calculated one from the Alexandria database", "space_group": "Cm", "cell": {"a": 6.5, "b": 3.751, "c": 10.109, "beta": 102.94}, "sites": [["Hg", "2a", 0, 0, 0], ["Hf", "2a", 0.1634, 0, 0.5094], ["Se", "2a", 0.5526, 0, 0.6701], ["Se", "2a", 0.774, 0, 0.3485]]}}, "notes_on_the_results": {"notes": ["With a gap as narrow as this crystal's, r²SCAN+rVV10 can put the wrong valley lowest, as it does in Ge.", "The crystal's relaxation began in space group Cm with 4 atoms in the primitive cell, and ended within 0.03 Å of the higher symmetry of space group R3m.", "Through its 6 Se, Hg shares a face with 1 Hf, edges with 6 Hg and 3 Hf, and corners with 9 Hf. Through its 6 Se, Hf shares a face with 1 Hg, edges with 3 Hg and 6 Hf, and corners with 9 Hg.", "The crystal's strongest bonds, judged by their lengths, formed layers before its relaxation, and now form a three-dimensional network. A bond that joins them, Hg–Se, has shortened from 3.90 to 3.60 Å.", "No moments survive from a start with parallel spins.", "The band gap is indirect, from a point near k = (0.34, 0.34, 0) to the zone-boundary point k = (0, 0.5, 1). The least direct gap lies at the zone-boundary point k = (0, 0.5, 1). Here k is in the reciprocal axes of the conventional cell."], "on_the_method": {"known_error": "On compounds with a large volume per atom in our tests, it missed measured formation enthalpies by 0.06 eV per atom and volumes by 1.7% on average. Its competing phases and elements may have used any of our builds. Put on one zero, their energies agreed within 0.13 meV per atom in nine of ten, but about one magnetic run in fifty ended in another state."}}, "run_times": {"relaxation_and_ground_state": ["The learned potential PET-MAD, first guess at the structure, which DFT may not use (4 atoms): 9 s on 4 vCPUs (AMD EPYC).", "Our DFT code, r²SCAN+rVV10 single point, 3 runs (4 atoms): from 11 s (120 k-points) to 27 s (400 k-points) on 4 vCPUs (Intel Xeon), summing to 55 s.", "Our DFT code, r²SCAN+rVV10 relaxation (4 atoms, 192 k-points, 9 steps): 45 s on 4 vCPUs (Intel Xeon).", "Our DFT code, r²SCAN+rVV10 relaxation (4 atoms, 400 k-points, 4 steps): 10 s on 16 vCPUs (Intel Xeon).", "Our DFT code, r²SCAN+rVV10 single point with band energies, 3 runs (4 atoms, 225 k-points): from 14 s (bands at 11 k-points) to 42 s (bands at 288 k-points) on 4 vCPUs (Intel Xeon), summing to 72 s.", "Our DFT code, r²SCAN+rVV10+SOC single point with band energies (4 atoms, 120 k-points, bands at 12 k-points): 8 s on 16 vCPUs (AMD EPYC).", "Together these used 17 vCPU-minutes."]}}